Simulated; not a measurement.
{"formula": "Li2Ag2MgCl6", "space_group": "C2/m", "property": "electric field gradients and quadrupole couplings", "method": {"name": "r²SCAN", "program": "dft", "known_error": "In our tests on 74 crystals, 83 quadrupole couplings of various elements lay typically 10% from the measured ones, and within 25% four times in five, though small ones can be far off."}, "notes": ["The gradients are for atoms at rest. Vzz is the tensor's principal value of largest size. A coupling is the size of eQVzz/h, for the isotope's tabulated quadrupole moment Q (Stone, IAEA, INDC(NDS)-0833, 2021). A site's number counts its element's sites in the structure's order.", "The remaining notes are on the crystal's structure and ground state.", "r²SCAN puts Cu's and Ag's filled d levels too high, so such a compound's gap is typically 1 to 2 eV too narrow, and can close."], "structure": {"cell": {"a": 6.43, "b": 11.056, "c": 6.694, "beta": 108.09}, "sites": [["Li", "4g", 0, 0.3318, 0], ["Ag", "4h", 0, 0.1672, 0.5], ["Mg", "2a", 0, 0, 0], ["Cl", "4i", 0.2531, 0, 0.7839], ["Cl", "8j", 0.2304, 0.1648, 0.2232]], "relaxed_in": "r²SCAN", "starting_structure": "a calculated one from the Alexandria database"}, "values": {"sites": {"Li": {"Vzz_1e21_V_per_m2": 0.031, "asymmetry": 0.35, "isotope": "7Li", "quadrupole_coupling_size_MHz": 0.03, "highest_NQR_line_MHz": 0.015}, "Ag": {"Vzz_1e21_V_per_m2": -3.19, "asymmetry": 0.48}, "Mg": {"Vzz_1e21_V_per_m2": -0.44, "asymmetry": 0.4, "isotope": "25Mg", "quadrupole_coupling_size_MHz": 2.11, "highest_NQR_line_MHz": 0.614}, "Cl1": {"Vzz_1e21_V_per_m2": 1.01, "asymmetry": 0.12, "Vzz_axis": "at 75° to its shortest bond (to Mg)", "isotope": "35Cl", "quadrupole_coupling_size_MHz": 2.0, "highest_NQR_line_MHz": 1.0}, "Cl2": {"Vzz_1e21_V_per_m2": -5.45, "asymmetry": 0.57, "Vzz_axis": "towards a neighbouring Li", "isotope": "35Cl", "quadrupole_coupling_size_MHz": 10.8, "highest_NQR_line_MHz": 5.67}}}, "ground_state": {"method": "r²SCAN", "program": "dft", "energy_above_hull_meV_per_atom": 21, "magnetic_order": "none"}, "notes_on_the_results": {"notes": ["By Löwdin's projections, Cl1's p orbital along the axis of Vzz holds 1.90 electrons, and the two across it 1.91 each on average; Cl2's p orbital along the axis of Vzz holds 1.95 electrons, and the two across it 1.88 each on average. These counts move charge from anions to cations, so they compare only between sites with like neighbours, and to about 0.03 electron. In our tests an imbalance of under 0.2 electron followed the gradient poorly."]}, "run_times": {"this_property": ["r²SCAN single point with electric field gradients (11 atoms, 192 k-points): 22 s on 4 vCPUs (Intel Xeon).", "r²SCAN single point (11 atoms, 192 k-points): 19 s on 4 vCPUs (Intel Xeon).", "Together these used 2.7 vCPU-minutes."]}}